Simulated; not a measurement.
{"formula": "Sr3Ir4Zn4", "space_group": "I-43m", "property": "Mössbauer parameters", "of": {"nucleus": "193Ir"}, "method": {"name": "r²SCAN", "program": "dft", "known_error": "These runs use's own PAW data, which differ from the ground state's."}, "notes": ["Spin–orbit coupling is left out, which can move the gradients at and beside Ir. In our tests it moved some heavy elements' by next to nothing, and Bi's in Bi₂Se₃ by over half."], "values": {"sites": {"Ir": {"isomer_shift_mm_per_s": 0.47, "quadrupole_splitting_mm_per_s": -3.71, "Vzz_1e21_V_per_m2": -24.0, "asymmetry": 0, "Vzz_axis": "along ⟨111⟩ (towards a neighbouring Zn)"}}}, "structure": {"cell": {"a": 7.763}, "sites": [["Sr", "6b", 0, 0.5, 0.5], ["Ir", "8c", 0.1212, 0.1212, 0.1212], ["Zn", "8c", 0.3034, 0.3034, 0.3034]], "relaxed_in": "r²SCAN", "starting_structure": "a calculated one from the Alexandria database"}, "ground_state": {"method": "r²SCAN", "program": "dft", "energy_above_hull_meV_per_atom": 3, "magnetic_order": "none"}, "notes_on_the_results": {"notes": ["The parameters are for atoms at rest. Velocities are for the γ ray of 73 keV. The splitting has the sign of eQVzz, for the ground level's tabulated quadrupole moment Q of +751 mb (Stone, IAEA, INDC(NDS)-0833, 2021).", "By Löwdin's projections in the DFT code, Ir's d orbitals hold 8.34 electrons, and dxy + dx²−y² − (dxz + dyz)/2 − dz² is +0.19, with z along the axis of Vzz. These counts move charge from anions to cations, so they compare only between sites with like neighbours, and to about 0.03 electron. A positive imbalance makes Vzz more positive, but uneven p orbitals, which aren't counted, often outweigh it.", "The isomer shift is against Ir metal, from the density at the nucleus by a straight line that is fitted to the measured shifts of 7 sites. So few sites make the known error itself unsure, and five of them are complex ions, which we calculated in salts of our own choice."]}, "run_times": {"this_property": ["r²SCAN single point with electric field gradients (11 atoms, 10×10×10 k-mesh): 49 s on 4 vCPUs (Intel Xeon).", "r²SCAN single point with electric field gradients on a coarser k-mesh as a check (11 atoms, 8×8×8 k-mesh): 28 s on 4 vCPUs (Intel Xeon).", "r²SCAN single point (11 atoms, 8×8×8 k-mesh): 21 s on 4 vCPUs (AMD EPYC).", "Together these used 6.5 vCPU-minutes."]}}